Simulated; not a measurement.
{"formula": "YCu6O8", "space_group": "Fm-3m", "property": "magnetic moments under pressure", "method": {"name": "r²SCAN, from cells of slightly less and more volume with the shape and atoms relaxed, at 0 K", "program": "dft", "known_error": "In our tests of r²SCAN on three strongly magnetic metals, the net moment's fall with pressure was within 12% of the measured one in two of them, but three times too small in YFe₂, and in 29 crystals whose d ln m/d ln V was 1 or more, another meta-GGA found no magnetic order in half, and typically differed by a factor of two in the rest."}, "notes": ["The remaining notes are on the crystal's structure and ground state.", "Without a U, r²SCAN can turn an insulating oxide or halide with moments into a metal.", "r²SCAN can give a metal moments that are too large, or that the real one lacks, and can choose the wrong order."], "caution": "The crystal's structure or ground state is in some doubt; see the notes after the results.", "values": {"log_moment_slope_with_log_volume": 0.51, "hydrostatic_bulk_modulus_GPa": 144}, "structure": {"cell": {"a": 9.224}, "sites": [["Y", "4a", 0, 0, 0], ["Cu", "24d", 0, 0.25, 0.25], ["O", "32f", 0.1444, 0.1444, 0.1444]], "relaxed_in": "r²SCAN", "starting_structure": "a calculated one, made by putting other elements into a structure from the Materials Project or the Crystallography Open Database and relaxing it with the learned potential PET-OMat"}, "ground_state": {"method": "r²SCAN", "program": "dft", "energy_above_hull_meV_per_atom": 57, "magnetic_order": "ferrimagnetic"}, "notes_on_the_results": {"notes": ["With 2% less and more volume (steps of 0.02 in ln V), and the shape and atoms relaxed, in the same magnetic order, the pressure changes by +3.01 and −2.75 GPa, which is a bulk modulus of 144 GPa.", "The integral of the spin density's size, which is 0.25 μB per atom, changes by −1.03% when squeezed and by +0.99% when stretched, so d ln m/d ln V is 0.51. The net moment changes by −0.011 and +0.010 μB per formula unit.", "The remaining notes are on the crystal's structure and ground state.", "In its magnetic order, a distortion strains the crystal by up to 0.5% and shifts atoms by up to 0.02 Å, which is averaged out in the structure that is given."]}, "run_times": {"this_property": ["r²SCAN relaxation in a fixed cell, 5 runs (15 atoms, 448 k-points, spin-polarised): from 15 s (1 step) to 32 s (3 steps) on 16 vCPUs (AMD EPYC), summing to 2.0 min."]}}